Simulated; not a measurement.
{"formula": "La2MgAu3Ge4", "space_group": "P-4m2", "property": "orbital make-up of the electronic states", "method": {"name": "r²SCAN, with Löwdin's projections of the states", "program": "our DFT code", "known_error": "In our tests on 61 crystals, our DFT code and VASP agreed within 0.05 eV on a centre and 1 point on a share nine times in ten, but another choice of orbitals often changes a share by 10 to 60% of itself, and typically moves a centre by 0.1 eV, or by 0.3 for an early metal's d and 0.7 for a metal's p."}, "notes": ["Our DFT code projects the states on free atoms' orbitals, made orthogonal by Löwdin's method, and our own script averages over energy, so counts and shares are approximate.", "A shell's centre is the mean energy of the middle 80% of its filled states, over all its element's atoms, and its marks are the means around their 10% and 90% points. Its count includes its share of the bonds, so a formally empty shell has one too.", "Energies are from the Fermi level, and states are counted down to −12 eV, or −17 for La 5d, Ge 4s and Ge 4p. A shell may have gaps between its marks, so its centre is a mean and needn't be a level. Weight in a distant band can pull a mark far out, and the centre too.", "Densities of states are of both spins, and are converged to about 5%, except beside narrow peaks and in dips. Those at the Fermi level are averaged over about 0.1 eV, so beside a steep edge they take in its tail.", "The rest of the states lies in shells that aren't named, such as most elements' outer s, or in no orbital, as between the atoms. Most metals' empty p shells aren't projected on, so their neighbours' counts and shares take in part of that weight.", "The d shell of La is wide enough to take in part of the neighbours' states, so its weight in the filled states and at the Fermi level can be too high.", "The f shell of La is empty in the free atom, so its count is mixed in from other states, and its weight in the filled states and at the Fermi level depends much on the projection.", "These states are calculated without spin–orbit coupling, which would split Au 5d."], "structure": {"cell": {"a": 4.415, "c": 10.912}, "sites": [["La", "2g", 0, 0.5, 0.2556], ["Mg", "1a", 0, 0, 0], ["Au", "1b", 0.5, 0.5, 0], ["Au", "2g", 0, 0.5, 0.6279], ["Ge", "1c", 0.5, 0.5, 0.5], ["Ge", "1d", 0, 0, 0.5], ["Ge", "2g", 0, 0.5, 0.8594]], "relaxed_in": "r²SCAN", "starting_structure": "a calculated one from the Alexandria database"}, "values": {"filled_shells": {"La 5d": {"electrons_per_atom": 2.1, "centre_eV": -2.8, "lower_mark_eV": -8.1, "upper_mark_eV": -0.5}, "La 4f": {"electrons_per_atom": 0.2, "centre_eV": -1.82, "lower_mark_eV": -5.8, "upper_mark_eV": -0.2}, "Au 5d": {"electrons_per_atom": 9.5, "centre_eV": -5.51, "lower_mark_eV": -6.7, "upper_mark_eV": -3.7}, "Ge 4s": {"electrons_per_atom": 1.5, "centre_eV": -8.74, "lower_mark_eV": -10.9, "upper_mark_eV": -2.9}, "Ge 4p": {"electrons_per_atom": 3.1, "centre_eV": -3.29, "lower_mark_eV": -6.7, "upper_mark_eV": -0.8}}, "states_at_the_fermi_level_per_eV_per_atom": 0.37, "mean_states_per_eV_per_atom_in_ranges_from_the_fermi_level": {"−1.5 to 0 eV": 0.38, "−0.3 to 0 eV": 0.29, "0 to 0.3 eV": 0.3, "0 to 1.5 eV": 0.47}, "shares_at_the_fermi_level_percent": {"Ge 4p": 42, "La 5d": 28, "Au 5d": 11, "La 4f": 6, "Ge 4s": 5, "the rest": 8}, "states_at_the_fermi_level_per_eV_per_atom_of_its_element": {"La 5d": 0.51, "La 4f": 0.12, "Au 5d": 0.14, "Ge 4s": 0.048, "Ge 4p": 0.38}}, "ground_state": {"method": "r²SCAN", "program": "our DFT code", "energy_above_hull_meV_per_atom": 44, "magnetic_order": "none"}, "notes_on_the_results": {"notes": ["Within 1.5 eV of the Fermi level the density of states, per eV and atom and averaged over about 0.1 eV, is highest (1.18) at the upper end of that range. Within 1.5 eV of the Fermi level it is lowest (0.18) at +0.35 eV."]}, "run_times": {"this_property": ["Our DFT code, r²SCAN single point with density of states (10 atoms, 256 k-points, 1,350-point k-mesh for the density of states): 38 s on 16 vCPUs (AMD EPYC)."]}}